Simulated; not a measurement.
{"formula": "Zn2GaPN4", "space_group": "I-4", "property": "point defect", "of": {"defect": "Ga on Zn's site", "site": ["Zn", "2a", 0, 0, 0]}, "method": {"name": "DD-RSH-CAM supercell at one k-point, with the atoms held where r²SCAN left them after a search in PBEsol, and corrected for its size", "program": "VASP 6.6.1, with our DFT code for the band gap and the permittivities, and pydefect 0.10.1 for the correction", "known_error": "This sort of defect wasn't checked systematically, but donors' levels deeper than 0.1 eV were 0.4 eV from measured ones on average, and anion vacancies' 0.2 eV."}, "notes": ["Charges from +1 to −1 were calculated, in a supercell of 80 atoms whose images lie 9.6 Å apart. There, at one mean-value k-point, away from Γ, VASP relaxed nine defect structures with PBEsol, and then, with r²SCAN, the best at each charge that the defect held. A relaxation stops, often at its first step in the second functional, once it is predicted to gain under 4 meV more in the first or 8 meV in the second, and that gain is counted. One that runs out of steps may have up to 50 meV left. The size correction (after Kumagai and Oba) uses a static permittivity of 9.9 to 10.0 by axis. Of two sites it is on the one that is lowest at a charge of +1, by 0.27 eV in PBEsol. Its other charges were started only there, and on another site its levels may differ.", "Only the nearest neighbours are listed, so longer bonds may be left out.", "A shallow level's depth isn't the hybrid's own, since the model takes its mass and permittivity from the study in r²SCAN.", "The remaining notes are on the crystal's structure and ground state.", "The gap in r²SCAN is typically 20 to 30% too narrow, by our tests."], "caution": "The crystal's structure or ground state is in some doubt; see the notes after the results.", "structure": {"cell": {"a": 4.471, "c": 8.479}, "sites": [["Zn", "2a", 0, 0, 0], ["Zn", "2c", 0, 0.5, 0.25], ["Ga", "2b", 0, 0, 0.5], ["P", "2d", 0, 0.5, 0.75], ["N", "8g", 0.2047, 0.7216, 0.6363]], "relaxed_in": "r²SCAN", "starting_structure": "a calculated one from the Alexandria database"}, "values": {"host_band_gap_eV": 4.46, "stable_charges": [1, 0], "transition_levels": [{"charges": "+1/0", "above_valence_band_eV": 4.42, "below_conduction_band_eV": 0.04, "kind": "shallow donor"}]}, "ground_state": {"method": "r²SCAN", "program": "our DFT code", "energy_above_hull_meV_per_atom": 12, "magnetic_order": "none"}, "notes_on_the_results": {"notes": ["VASP then ran DD-RSH-CAM on three of the defect's structures and on the perfect cell, with the atoms held. Those are the states that were stable in r²SCAN or might become so, and the hybrid hasn't tested any other charge. The valence-band top is the perfect cell's highest level, moved by r²SCAN's step from its k-point to the true top, and the gap of 4.5 eV is DD-RSH-CAM's by our DFT code. DD-RSH-CAM's share of exact exchange falls from 100% at short range to 20% at long range, which is the inverse of the crystal's electronic permittivity, and is half way between at 0.3 Å.", "As the Fermi level rises through the gap, the defect's charge goes from +1 to 0. (+1/0) is shallow: no deeper state of its electron was found, and a hydrogen-like model with a calculated band mass of 0.3 free-electron masses binds it by roughly 0.041 eV. No negative state was found to be stable in the gap (though the crossing (+1/−1) lies only 0.43 eV inside the conduction band).", "Counting from the valence-band top, the study from r²SCAN's energies, in HSE06's gap of 3.9 eV, has (+1/0) shallow, about 0.041 eV from the conduction-band bottom by a hydrogen-like model.", "At a charge of +1, it has 4 N at 1.95 Å, where Zn had 4 N at 2.02 Å.", "In DD-RSH-CAM some of the charge is in a band at a charge of 0, so that state is left out.", "At a charge of −1 the extra electrons spread widely from each of the search's usual starting structures that settled in PBEsol, whose conduction band lies too low. So three distorted starting structures were relaxed again at a k-point where that band lies 0.96 eV higher. The lowest structure that kept those electrons localised was relaxed in r²SCAN at the usual k-point, and kept them there too.", "These further numbers aren't settled. A state at a charge of 0 isn't counted, since some of the charge is in a band. If it is counted, then by DD-RSH-CAM's own states, at +1, 0 and −1, (+1/0) lies 0.14 eV inside the conduction band. The energy of so spread an electron depends on the cell. At its one k-point, the perfect crystal's lowest empty level lies 0.76 eV above the conduction-band bottom, and the electron gains up to 0.37 eV by exchange with itself.", "The remaining notes are on the crystal's structure and ground state.", "The crystal lies 12 meV per atom above another structure of this formula, one from our own calculations in space group Pc."]}, "run_times": {"this_property": ["Our DFT code, r²SCAN DFPT permittivity and Born charges with their ground state (8 atoms, 5×5×5 k-mesh, further k-points of its own for the field's response): 16 s on 4 vCPUs (AMD EPYC).", "Our DFT code, RPA@r²SCAN dielectric matrix at one q-point with its ground state (8 atoms, 9 k-points, 761 empty bands, 150 eV screening cutoff): 13 s on 4 vCPUs (AMD EPYC).", "Our DFT code, DD-RSH-CAM single point (8 atoms, 5×5×5 k-mesh): 21 s on 16 vCPUs (AMD EPYC).", "Our DFT code, DD-RSH-CAM's screened stand-in single point with band energies (8 atoms, 5×5×5 k-mesh, bands at 3 k-points): 29 s on 16 vCPUs (AMD EPYC).", "Our DFT code, r²SCAN single point (8 atoms, 5×5×5 k-mesh): 6 s on 4 vCPUs (AMD EPYC).", "Our DFT code, HSE06 single point with band energies (8 atoms, 5×5×5 k-mesh, bands at 3 k-points): 32 s on 16 vCPUs (AMD EPYC).", "Our DFT code, r²SCAN single point with band energies (8 atoms, 245 k-points, bands at 4 k-points): 9 s on 4 vCPUs (AMD EPYC).", "Our DFT code, r²SCAN DFPT Γ-point phonons, permittivity and Born charges with their ground state (8 atoms, 5×5×5 k-mesh, further k-points of its own for the field's response): 9 s on 16 vCPUs (AMD EPYC).", "pydefect, finite-size charge corrections, 11 runs: 1 to 3 s each on 4 vCPUs (AMD EPYC), summing to 24 s.", "Its runs, timed or not, include those on the perfect crystal, and the semilocal search for the defect's structures."]}}